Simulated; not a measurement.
{"formula": "MnCoSi2", "space_group": "P2_1", "property": "orbital make-up of the electronic states", "method": {"name": "r²SCAN, with Löwdin's projections of the states", "program": "our DFT code", "known_error": "In our tests on 61 crystals, our DFT code and VASP agreed within 0.05 eV on a centre and 1 point on a share nine times in ten, but another choice of orbitals often changes a share by 10 to 60% of itself, and typically moves a centre by 0.1 eV, or by 0.3 for an early metal's d and 0.7 for a metal's p."}, "notes": ["Our DFT code projects the states on free atoms' orbitals, made orthogonal by Löwdin's method, and our own script averages over energy, so counts and shares are approximate.", "A shell's centre is the mean energy of the middle 80% of its filled states, over all its element's atoms, and its marks are the means around their 10% and 90% points. Its count includes its share of the bonds, so a formally empty shell has one too.", "Energies are from the Fermi level, and states are counted down to −12 eV, or −17 for Si 3p. A shell may have gaps between its marks, so its centre is a mean and needn't be a level. Weight in a distant band can pull a mark far out, and the centre too.", "Densities of states are of both spins, and are converged to about 5%, except beside narrow peaks and in dips. Those at the Fermi level are averaged over about 0.1 eV, so beside a steep edge they take in its tail.", "The rest of the states lies in shells that aren't named, such as most elements' outer s, or in no orbital, as between the atoms. Most metals' empty p shells aren't projected on, so their neighbours' counts and shares take in part of that weight.", "The remaining notes are on the crystal's structure and ground state.", "r²SCAN puts the magnetic metals Cr, Fe and Co too low in energy beside many of their compounds, so one that has been made can seem unstable, most of all where that element is among its competing phases.", "r²SCAN can give a metal moments that are too large, or that the real one lacks, and can choose the wrong order."], "values": {"filled_shells": {"Mn 3d": {"electrons_per_atom": 6.1, "centre_eV": -2.27, "lower_mark_eV": -5.1, "upper_mark_eV": -0.5}, "Co 3d": {"electrons_per_atom": 8.0, "centre_eV": -2.35, "lower_mark_eV": -4.7, "upper_mark_eV": -0.7}, "Si 3p": {"electrons_per_atom": 2.8, "centre_eV": -5.09, "lower_mark_eV": -9.8, "upper_mark_eV": -1.9}}, "states_at_the_fermi_level_per_eV_per_atom": 0.3, "mean_states_per_eV_per_atom_in_ranges_from_the_fermi_level": {"−1.5 to 0 eV": 0.8, "−0.3 to 0 eV": 0.5, "0 to 0.3 eV": 0.44, "0 to 1.5 eV": 0.46}, "shares_at_the_fermi_level_percent": {"Mn 3d": 49, "Co 3d": 36, "Si 3p": 9, "the rest": 6}, "states_at_the_fermi_level_per_eV_per_atom_of_its_element": {"Mn 3d": 0.59, "Co 3d": 0.44, "Si 3p": 0.053}}, "structure": {"cell": {"a": 4.487, "b": 4.431, "c": 4.471, "beta": 89.49}, "sites": [["Mn", "2a", 0.1052, 0, 0.366], ["Co", "2a", 0.3911, 0.2194, 0.86], ["Si", "2a", 0.0955, 0.5155, 0.1481], ["Si", "2a", 0.4092, 0.7029, 0.6601]], "relaxed_in": "r²SCAN", "starting_structure": "a calculated one from the Materials Project"}, "ground_state": {"method": "r²SCAN", "program": "our DFT code", "energy_above_hull_meV_per_atom": 51, "magnetic_order": "ferromagnetic"}, "notes_on_the_results": {"notes": ["Within 1.5 eV of the Fermi level the density of states, per eV and atom and averaged over about 0.1 eV, is highest (1.13) at the lower end of that range. Within 1.5 eV of the Fermi level it is lowest (0.29) at +0.05 eV."]}, "run_times": {"this_property": ["Our DFT code, r²SCAN single point with density of states (8 atoms, 8×8×8 k-mesh, 15×15×15 k-mesh for the density of states, spin-polarised): 88 s on 16 vCPUs (AMD EPYC)."]}}